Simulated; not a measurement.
{"formula": "V2RuN", "space_group": "P6_3/mmc", "property": "Bader charges", "method": {"name": "r²SCAN, with Bader's analysis of the density", "program": "our DFT code", "known_error": "In our tests on over 100 crystals, our DFT code's and VASP's mean charges of an element differed by 0.01 e in the median, and by about 0.3 e at most, in perchlorates, where our DFT code's match a calculation with all the electrons."}, "notes": ["A Bader charge is not an oxidation state: in a salt it's usually smaller, and in an alloy it also counts how the atoms share the space.", "Our own script averages the atoms' charges, and gives any maximum of the density on a bond between two like atoms of a non-metal or metalloid to those atoms.", "Electrons between the atoms, as in an electride, count as an atom's unless the density has a maximum there."], "structure": {"cell": {"a": 2.829, "c": 12.829}, "sites": [["V", "4f", "1/3", "2/3", 0.5874], ["Ru", "2c", "1/3", "2/3", 0.25], ["N", "2a", 0, 0, 0]], "relaxed_in": "r²SCAN", "starting_structure": "a calculated one, made by putting other elements into a structure from the Materials Project or the Crystallography Open Database and relaxing it with the learned potential PET-OMat"}, "values": {"mean_charges_e": {"V": 1.29, "Ru": -0.88, "N": -1.71}, "mean_basin_volumes_Å3": {"V": 8.7, "Ru": 17.8, "N": 9.2}}, "ground_state": {"method": "r²SCAN", "program": "our DFT code", "energy_above_hull_meV_per_atom": 48, "magnetic_order": "none"}, "run_times": {"this_property": ["Our DFT code, r²SCAN single point with Bader charges (8 atoms, 1,156 k-points): 16 s on 4 vCPUs (AMD EPYC)."]}}